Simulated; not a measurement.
{"material": "amorphous SiO₂/largely crystalline HfO₂ with an oxide layer of 50% Ta and 50% Y", "family": "dipole layers between amorphous silica and largely crystalline hafnia", "design": {"dopant": "Y", "codopant": "Ta", "share": 50}, "added_cations_1e14_per_cm2": {"Ta": 3.63, "Y": 3.63}, "method": "Learned potentials made this structure. NEP89 quenched the two films, and PET-MAD relaxed them, and then, with every mass set to 25 u, melted the middle of the stack at 5000 K, held it at 3200 K for 4.5 ps, cooled it to 1400 K in 9 ps and then to 100 K, and relaxed it. r²SCAN in our DFT code at 500 eV (PAW, Γ point, dipole correction) then relaxed it for up to 12 steps, towards 0.12 eV/Å. Atoms tagged 0 stayed where the potentials put them, and those tagged 2 moved as one body. The undoped stacks' and crystalline oxides' values were calculated beforehand in our DFT code, with the same PAW files. A threshold shift is the vacuum step of a blank, which is the same stack with a layer of HfO₂, less this stack's.", "check_against_measurements": {"summary": "This method missed its check against measured shifts twice. At first, against the stack with no layer, only three of La, Al, Y, Mg and Sc had the right sign, where four were asked. The blank was brought in after that, and Ti, Ta, Sr and three lanthanides were tried, the last with Y standing in for them in the melt. Differences between layers were then 0.32 V off (root mean square), where 0.25 was allowed and predicting no change gives 0.44. Against the blank, ten of the 11 shifts were too negative, and two of the three measured as positive weren't reproduced. The most negative shift was about twice the largest reported for it, and for the four new elements with negative measured shifts, differences were no better than predicting none. So the check supports a large change's direction, and not its size. Most measured doses are unknown, and two values are inferred from abstracts. The other elements, and the gap, thickness and energy, are unchecked.", "properties": {"threshold shift": {"bar": "missed, with differences between layers 0.32 V off, where 0.25 was allowed and predicting no change gives 0.44, and two of three measured positive shifts not reproduced", "least_change_taken_as_resolved": "0.75 V"}}}, "limits": "There is no silicon channel, gate metal or fixed charge, and the layer was put at the interface by hand. The potentials have no explicit long-range electrostatics. PET-MAD's energies favour large dipoles more than r²SCAN's do, so it probably exaggerates differences between layers. The slab's free faces can set its gap. The melt's height is fixed by an assumed volume for each oxide, which the added thickness mostly repeats.", "zero_of_the_shifts": "The blank only adds HfO₂ to HfO₂, which should shift nothing, yet its vacuum step lies 0.26 ± 0.05 V from that of the stack with no layer, for an unknown cause. So the zero of these shifts is unsure by about that much, and those from the blank were mostly more negative than the measured ones. This layer's mean shift is negative from the blank and positive from the stack with no layer, so the calculation doesn't show which way it moves a threshold.", "cells": 125, "threshold_shift_V": {"mean": -0.255, "standard_error": 0.076}, "added_thickness_angstrom": {"mean": 2.939, "standard_error": 0.023}, "slab_gap_r2SCAN_plus_HSE06_opening_eV": {"mean": 4.839, "standard_error": 0.047}, "energy_per_cation_from_crystalline_oxide_eV": {"mean": -0.049, "standard_error": 0.031}, "single_cells_shifts_V": [0.52, -0.5, -0.1, -0.43, -0.25, 1.02, -0.19, -0.74, -0.32, -0.68, -2.29, 0.39, -0.72, -0.05, -0.49, 0.16, -0.4, -0.25, -0.72, -0.39, 0.86, 0.13, -1.09, 0.64, -2.07, -0.01, -0.1, -0.59, 1.1, -1.09, -1.25, 0.36, 0.29, -0.21, -0.18, -1.13, -0.54, 0.37, -0.91, 0.97, -0.67, -0.52, -0.35, 1.67, 0.69, 1.21, 1.48, -0.9, -2.11, -1.19, 0.41, 0.63, -0.22, 0.44, -1.62, -0.72, 0.66, 0.29, -1.23, -1.48, 1.18, 0.15, -0.76, 0.56, -0.66, -0.29, 1.14, 1.42, -0.82, 1.69, -0.28, -0.14, -0.84, -1.11, -0.17, -0.57, -1.51, -0.7, -0.0, -0.64, -1.03, -3.46, 0.63, -0.95, 0.61, -1.35, 0.71, -0.32, -1.11, 0.93, 1.05, -0.76, 0.16, -0.81, -0.0, -1.18, -0.8, -0.35, -0.2, -0.4, 0.6, 0.25, -0.54, -1.11, -0.47, 0.05, -0.29, -1.32, -0.28, -0.29, -0.98, 0.45, -0.08, -0.72, 0.29, -0.96, 0.9, 0.1, 0.57, 0.57, -0.24, -0.6, -0.81, -0.38, -1.16], "report": "Means over 125 cells, each ± its standard error. Of its oxygens, 22% also bind Si and 55% Hf. Its depths have a standard deviation of 1.6 Å.\nY: effective coordination number 5.2, with Y–O bonds of 2.26 Å. Of its oxygens, 34% also bind Si and 51% Hf. Its depths have a standard deviation of 1.9 Å.\nAgainst the stack with no layer, Si–O–Si bridges change by −0.9 ± 0.2 a cell, and oxygens on just one Si by +1.9 ± 0.4. Against the blank, whose HfO₂ itself opens about two bridges, they change by +1.1 ± 0.2 and −2.2 ± 0.4.\nThickness added to the stack with no layer: +2.94 ± 0.02 Å. The melt was held 2.96 Å taller, by an assumed 40.8 Å³ for each added cation with its oxygen, so this thickness mostly repeats an input.\nGap of the whole slab: 4.84 ± 0.05 eV, against 5.09 in the blank. It is r²SCAN's mean of 3.77 eV, plus the 1.06 eV that HSE06 adds in 4 of the cells.\nIn r²SCAN the highest filled state lies 95% on O, with 36% in the two unmelted outer layers. In r²SCAN the lowest empty state lies 42% on Ta, 37% on O, 17% on Hf, with 16% in the two unmelted outer layers. A state's shares are as our DFT code divides it among the atoms, and another division would give other shares.\nEnergy to take in a cation from Ta₂O₅ (space group 15, relaxed in r²SCAN in VASP) and Y₂O₃ (space group 206, relaxed in r²SCAN in VASP): −0.05 ± 0.03 eV. It includes what the fast quench leaves in the glass.\nr²SCAN's root mean square force on the melted atoms was 0.19 eV/Å before it relaxed them. The largest force left in a cell has a median of 0.10 eV/Å, and is at most 1.66.", "run_times": ["melt and quench of 2 cells with the learned potential PET-MAD, 64 runs (168 atoms): 2,266 to 6,217 s each on 4 vCPUs (AMD EPYC, Intel Xeon).", "r²SCAN relaxation in our DFT code, 128 runs (168 atoms): 132 to 744 s each on 16 vCPUs (AMD EPYC, Intel Xeon).", "HSE06 single point in our DFT code, 4 runs (168 atoms): 416 to 631 s each on 16 vCPUs (AMD EPYC)."]}